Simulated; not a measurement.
{"formula": "DyAgSb2", "space_group": "P4/nmm", "property": "electric field gradients and quadrupole couplings", "method": {"name": "r²SCAN", "program": "our DFT code", "known_error": "In our tests on 74 crystals, 83 quadrupole couplings of various elements lay typically 10% from the measured ones, and within 25% four times in five, though small ones can be far off."}, "notes": ["The gradients are for atoms at rest. Vzz is the tensor's principal value of largest size. A coupling is the size of eQVzz/h, for the isotope's tabulated quadrupole moment Q (Stone, IAEA, INDC(NDS)-0833, 2021). A site's number counts its element's sites in the structure's order.", "Spin–orbit coupling is left out, which can move the gradients at and beside Sb. In our tests it moved some heavy elements' by next to nothing, and Bi's in Bi₂Se₃ by over half.", "In our tests on five metals of lanthanides with 4f in the core, each relaxed in both codes, our DFT code's and VASP's gradients at atoms other than the lanthanide and Pt differed by up to a quarter, and small ones and their asymmetries by more.", "Any hyperfine field from the 4f moments of Dy is left out.", "The remaining notes are on the crystal's structure and ground state.", "Dy is calculated as trivalent, with its 4f electrons held in the core, so their moment and levels are left out. Its PAW file is pslibrary's, regenerated with an added f projector that was set by agreement with VASP.", "The ground state's values with spin–orbit coupling are our DFT code's without it, plus the changes that VASP finds in r²SCAN, since our DFT code can't add it with our PAW files that hold 4f electrons in the core."], "caution": "Some of these results are doubtful; see the notes after them.", "values": {"sites": {"Dy": {"Vzz_1e21_V_per_m2": null}, "Ag": {"Vzz_1e21_V_per_m2": null}, "Sb1": {"Vzz_1e21_V_per_m2": -37.0, "asymmetry": 0.0, "Vzz_axis": "along c", "isotope": "121Sb", "quadrupole_coupling_size_MHz": 486, "highest_NQR_line_MHz": 146}, "Sb2": {"Vzz_1e21_V_per_m2": 13.6, "asymmetry": 0.0, "Vzz_axis": "along c", "isotope": "121Sb", "quadrupole_coupling_size_MHz": 179, "highest_NQR_line_MHz": 53.7}}}, "structure": {"origin_choice": 2, "cell": {"a": 4.283, "c": 10.641}, "sites": [["Dy", "2c", 0.25, 0.25, 0.2675], ["Ag", "2a", 0.75, 0.25, 0], ["Sb", "2b", 0.75, 0.25, 0.5], ["Sb", "2c", 0.25, 0.25, 0.8185]], "relaxed_in": "r²SCAN", "starting_structure": "a measured one from the Crystallography Open Database"}, "ground_state": {"method": "r²SCAN", "program": "our DFT code", "energy_above_hull_meV_per_atom": 0, "magnetic_order_without_4f_moments": "none"}, "notes_on_the_results": {"notes": ["In 10²¹ V/m², Vzz comes out as +4.33 (asymmetry 0.00) at Dy. That isn't given as a value, since the 4f electrons are frozen as a round shell, which leaves out their own gradient.", "In 10²¹ V/m², Vzz comes out as +0.18 (asymmetry 0.00) at Ag. That isn't given as a value, since it changes much with the k-points.", "By Löwdin's projections, Sb1's p orbital along the axis of Vzz holds 1.38 electrons, and the two across it 1.01 each on average; Sb2's p orbital along the axis of Vzz holds 1.28 electrons, and the two across it 1.34 each on average. These counts move charge from anions to cations, so they compare only between sites with like neighbours, and to about 0.03 electron. In our tests such counts followed large changes of a gradient, but not always those of about 10%."]}, "run_times": {"this_property": ["Our DFT code, r²SCAN single point with electric field gradients (8 atoms, 1,960 k-points): 12 s on 16 vCPUs (AMD EPYC).", "Our DFT code, r²SCAN single point with electric field gradients (8 atoms, 968 k-points): 27 s on 4 vCPUs (AMD EPYC).", "Our DFT code, r²SCAN single point (8 atoms, 432 k-points): 21 s on 4 vCPUs (AMD EPYC).", "Together these used 6.4 vCPU-minutes."]}}